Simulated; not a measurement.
{"formula": "ZrGaAl6", "space_group": "Cmmm", "property": "magnetic moments under pressure", "method": {"name": "r²SCAN, from cells of slightly less and more volume with the shape and atoms relaxed, at 0 K", "program": "dft", "known_error": "In our tests of r²SCAN on three strongly magnetic metals, the net moment's fall with pressure was within 12% of the measured one in two of them, but three times too small in YFe₂, and in 29 crystals whose d ln m/d ln V was 1 or more, another meta-GGA found no magnetic order in half, and typically differed by a factor of two in the rest."}, "caution": "Some of these results are doubtful; see the notes after them.", "structure": {"cell": {"a": 5.938, "b": 9.453, "c": 4.832}, "sites": [["Zr", "2a", 0, 0, 0], ["Ga", "2b", 0.5, 0, 0], ["Al", "4e", 0.25, 0.25, 0], ["Al", "4h", 0.2823, 0, 0.5], ["Al", "4j", 0, 0.2245, 0.5]], "relaxed_in": "r²SCAN", "starting_structure": "a calculated one from the Alexandria database"}, "values": {"log_moment_slope_with_log_volume": null, "hydrostatic_bulk_modulus_GPa": 91.7}, "ground_state": {"method": "r²SCAN", "program": "dft", "energy_above_hull_meV_per_atom": 121, "magnetic_order": "antiferromagnetic", "kind_of_order_is_decided_in_this_method": false}, "notes_on_the_results": {"notes": ["With 2% less and more volume (steps of 0.02 in ln V), and the shape and atoms relaxed, in the same magnetic order, the pressure changes by +1.91 and −1.76 GPa, which is a bulk modulus of 91.7 GPa. Each 1% of volume changes a by 0.21%, b by 0.36% and c by 0.43%.", "The integral of the spin density's size, which is 0.05 μB per atom, changes by +0.77% when squeezed and by −1.60% when stretched. Those make no single slope, as where the spin state changes. The squeezed side alone gives a d ln m/d ln V of −0.39 and the stretched side −0.80, and neither counts as a result.", "The remaining notes are on the crystal's structure and ground state.", "The magnetic order is undecided, since the lowest states are too close to rank with confidence. DFT often gives a metal weak moments that the real one lacks, so this one's may not be real."]}, "run_times": {"this_property": ["r²SCAN relaxation in a fixed cell, 9 runs (16 atoms, 336 k-points, spin-polarised): from 22 s (2 steps) to 52 s (3 steps) on 16 vCPUs (Intel Xeon), summing to 5.2 min."]}}